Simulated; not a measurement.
{"formula": "BaNi2Sb2", "space_group": "C2/m", "property": "Bader charges", "method": {"name": "r²SCAN, with Bader's analysis of the density", "program": "our DFT code", "known_error": "In our tests on over 100 crystals, our DFT code's and VASP's mean charges of an element differed by 0.01 e in the median, and by about 0.3 e at most, in perchlorates, where our DFT code's match a calculation with all the electrons."}, "notes": ["A Bader charge is not an oxidation state: in a salt it's usually smaller, and in an alloy it also counts how the atoms share the space.", "Our own script averages the atoms' charges, and gives any maximum of the density on a bond between two like atoms of a non-metal or metalloid to those atoms.", "Electrons between the atoms, as in an electride, count as an atom's unless the density has a maximum there.", "The values leave out spin–orbit coupling."], "caution": "The crystal's structure or ground state is in some doubt; see the notes after the results.", "structure": {"cell": {"a": 12.157, "b": 4.405, "c": 4.595, "beta": 109.44}, "sites": [["Ba", "2a", 0, 0, 0], ["Ni", "4i", 0.2459, 0, 0.8254], ["Sb", "4i", 0.3429, 0, 0.3987]], "relaxed_in": "r²SCAN", "starting_structure": "a calculated one, made by putting other elements into a structure from the Materials Project or the Crystallography Open Database and relaxing it with the learned potential PET-OMat"}, "values": {"mean_charges_e": {"Ba": 1.29, "Ni": -0.28, "Sb": -0.36}, "mean_basin_volumes_Å3": {"Ba": 26.9, "Ni": 15.7, "Sb": 28.9}}, "ground_state": {"method": "r²SCAN", "program": "our DFT code", "energy_above_hull_meV_per_atom": 0, "magnetic_order": "none"}, "notes_on_the_results": {"notes": ["The remaining notes are on the crystal's structure and ground state.", "Only estimates put some other structures of this formula higher, so one may still be lower. They rest partly on a stored DFT result in our DFT code's r²SCAN+rVV10, shifted by a fit to the scale of our DFT code's r²SCAN, and partly on a structure that a learned potential relaxed, and DFT didn't."]}, "run_times": {"this_property": ["Our DFT code, r²SCAN single point with Bader charges (5 atoms, 880 k-points): 37 s on 4 vCPUs (AMD EPYC)."]}}